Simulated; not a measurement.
{"formula": "Ba2CuZrTe5", "space_group": "Cmc2_1", "property": "orbital make-up of the electronic states", "method": {"name": "r²SCAN+rVV10, with Löwdin's projections of the states", "program": "our DFT code", "known_error": "In our tests on 61 crystals, our DFT code and VASP agreed within 0.05 eV on a centre and 1 point on a share nine times in ten, but another choice of orbitals often changes a share by 10 to 60% of itself, and typically moves a centre by 0.1 eV, or by 0.3 for an early metal's d and 0.7 for a metal's p."}, "notes": ["Our DFT code projects the states on free atoms' orbitals, made orthogonal by Löwdin's method, and our own script averages over energy, so counts and shares are approximate.", "A shell's centre is the mean energy of the middle 80% of its filled states, over all its element's atoms, and its marks are the means around their 10% and 90% points. Its count includes its share of the bonds, so a formally empty shell has one too.", "Energies are from the Fermi level, and states are counted down to −12 eV, or −17 for Ba 5p, Zr 4d, Te 5s and Te 5p. A shell may have gaps between its marks, so its centre is a mean and needn't be a level. Weight in a distant band can pull a mark far out, and the centre too.", "Densities of states are of both spins, and are converged to about 5%, except beside narrow peaks and in dips. Those at the Fermi level are averaged over about 0.1 eV, so beside a steep edge they take in its tail.", "The rest of the states lies in shells that aren't named, such as most elements' outer s, or in no orbital, as between the atoms. Most metals' empty p shells aren't projected on, so their neighbours' counts and shares take in part of that weight.", "The empty d shell of Ba is projected on for the shares, and not for the counts.", "The d shell of Ba is wide enough to take in part of the neighbours' states, so its weight at the Fermi level can be too high.", "These states are calculated without spin–orbit coupling, which would split Ba 5p and Te 5p."], "structure": {"cell": {"a": 4.362, "b": 19.801, "c": 13.642}, "sites": [["Ba", "4a", 0, 0.1199, 0], ["Ba", "4a", 0, 0.1229, 0.3658], ["Cu", "4a", 0, 0.4273, 0.0995], ["Zr", "4a", 0, 0.1891, 0.6874], ["Te", "4a", 0, 0.0433, 0.6949], ["Te", "4a", 0, 0.3023, 0.3315], ["Te", "4a", 0, 0.3017, 0.0411], ["Te", "4a", 0, 0.3377, 0.6831], ["Te", "4a", 0, 0.4971, 0.9396]], "relaxed_in": "r²SCAN+rVV10", "starting_structure": "a calculated one from the Alexandria database"}, "values": {"filled_shells": {"Ba 5p": {"electrons_per_atom": 6.0, "centre_eV": -12.98, "lower_mark_eV": -13.2, "upper_mark_eV": -12.1}, "Cu 3d": {"electrons_per_atom": 9.7, "centre_eV": -2.47, "lower_mark_eV": -3.3, "upper_mark_eV": -1.1}, "Zr 4d": {"electrons_per_atom": 2.8, "centre_eV": null, "lower_mark_eV": null, "upper_mark_eV": -0.9}, "Te 5s": {"electrons_per_atom": 1.8, "centre_eV": -10.5, "lower_mark_eV": -11.6, "upper_mark_eV": -8.9}, "Te 5p": {"electrons_per_atom": 4.9, "centre_eV": -2.05, "lower_mark_eV": -3.8, "upper_mark_eV": -0.5}}, "states_at_the_fermi_level_per_eV_per_atom": 0.39, "mean_states_per_eV_per_atom_in_ranges_from_the_fermi_level": {"−1.5 to 0 eV": 0.87, "−0.3 to 0 eV": 0.48, "0 to 0.3 eV": 0.3, "0 to 1.5 eV": 0.21}, "shares_at_the_fermi_level_percent": {"Te 5p": 74, "Cu 3d": 12, "Zr 4d": 7, "Ba 5d": 4, "the rest": 3}, "states_at_the_fermi_level_per_eV_per_atom_of_its_element": {"Ba 5d": 0.069, "Cu 3d": 0.42, "Zr 4d": 0.24, "Te 5s": 0.003, "Te 5p": 0.53}}, "ground_state": {"method": "r²SCAN+rVV10", "program": "our DFT code", "energy_above_hull_meV_per_atom": 54, "magnetic_order": "none"}, "notes_on_the_results": {"notes": ["Part of Zr 4d lies far down, among the s bands, which pull its lower mark down to −7.1 eV, and can pull its centre too, which comes out at −2.55 eV, so neither is given as a value.", "Within 1.5 eV of the Fermi level the density of states, per eV and atom and averaged over about 0.1 eV, is highest (1.29) at −1.25 eV. Within 1.5 eV of the Fermi level it is lowest (0.054) at +0.50 eV."]}, "run_times": {"this_property": ["Our DFT code, r²SCAN+rVV10 single point with density of states, 2 runs (18 atoms, 192 k-points, 1,280-point k-mesh for the density of states): 8.7 to 9.9 min each on 16 vCPUs (Intel Xeon).", "Of these, the runs added for the analysis of the shells (methods run: r²SCAN+rVV10) used 2.6 vCPU-hours.", "Of these, the runs added for the analysis of the Fermi level (methods run: r²SCAN+rVV10) used 2.3 vCPU-hours.", "A calculation may also rest on runs that weren't added for it."]}}